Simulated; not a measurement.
{"formula": "FeVO4", "space_group": "P-1", "property": "magnetic ordering temperature, exchange couplings and magnons", "method": {"name": "r²SCAN+U (U = 2.5 eV on Fe and 1 eV on V) fit to collinear orders' energies, with a classical Monte Carlo", "program": "The DFT code and UppASD 6.0.2", "known_error": "On oxides and fluorides with a U it was mostly too low, and came within a quarter of the measured ordering temperature for 7 of 9 in our first test but only 1 of 11 in a second, where it gave 0.1 to 2 times the measured one, and it was far too high for a ferromagnetic iodide."}, "notes": ["These values belong to the calculated collinear order, which may well not be the real one, and another order would have others.", "The couplings are from the energies of collinear orders, with the relaxed crystal held. 25 runs were made, in cells of up to 72 atoms. The k-meshes have 12 to 24 points.", "The model leaves out anisotropy, which can hold a collinear order against a small gain.", "The Curie–Weiss temperature is much rougher than an ordering temperature, and can have the wrong sign where couplings compete.", "A coupling's neighbours are the number of such pairs that an atom of its first site has, on average.", "With the same couplings, quantum spins S would have mean-field and Curie–Weiss temperatures (S + 1)/S times as large as these classical ones.", "With a U the couplings and magnons may still be too strong. Classical spins order too low, which can hide that in the temperature.", "An element's sites are numbered as they come in the structure.", "The remaining notes are on the crystal's structure and ground state.", "In our tests on oxides, the gap in r²SCAN with a U missed measured ones by 0.5 eV on average, and was about as often too wide as too narrow.", "r²SCAN+U can choose the wrong magnetic order, or give one to a crystal that really has none."], "caution": "Some of these results are doubtful; see the notes after them.", "values": {"neel_temperature_K": null, "mean_field_temperature_K": null, "curie_weiss_temperature_K": -53, "model_keeps_the_order": false, "magnon_bandwidth_meV": null, "mean_spins_with_what_they_induce_μB": {"Fe1": 5.0, "Fe2": 5.0, "Fe3": 5.0}, "chief_couplings": [{"pair": "Fe1–Fe3", "distance_Å": 3.08, "neighbours": 1, "spins": "opposed", "J_meV": -1.6}, {"pair": "Fe1–Fe3", "distance_Å": 5.15, "neighbours": 1, "spins": "parallel", "J_meV": 1.5}, {"pair": "Fe1–Fe3", "distance_Å": 5.2, "neighbours": 1, "spins": "opposed", "J_meV": -2.8}, {"pair": "Fe1–Fe3", "distance_Å": 5.3, "neighbours": 1, "spins": "parallel", "J_meV": -0.8}, {"pair": "Fe2–Fe3", "distance_Å": 3.12, "neighbours": 1, "spins": "opposed", "J_meV": -3.5}, {"pair": "Fe2–Fe3", "distance_Å": 5.31, "neighbours": 1, "spins": "parallel", "J_meV": -1.1}, {"pair": "Fe1–Fe1", "distance_Å": 3.16, "neighbours": 1, "spins": "opposed", "J_meV": -4.2}, {"pair": "Fe3–Fe3", "distance_Å": 4.62, "neighbours": 1, "spins": "opposed", "J_meV": -9.6}, {"pair": "Fe1–Fe2", "distance_Å": 4.82, "neighbours": 1, "spins": "parallel", "J_meV": -1.5}, {"pair": "Fe1–Fe2", "distance_Å": 5.15, "neighbours": 1, "spins": "parallel", "J_meV": -1.1}, {"pair": "Fe1–Fe2", "distance_Å": 5.29, "neighbours": 1, "spins": "opposed", "J_meV": -3.7}, {"pair": "Fe2–Fe2", "distance_Å": 5.04, "neighbours": 1, "spins": "opposed", "J_meV": 1.7}]}, "structure": {"cell": {"a": 6.715, "b": 8.074, "c": 9.352, "alpha": 96.8, "beta": 106.44, "gamma": 101.6}, "sites": [["Fe", "2i", 0.0266, 0.1957, 0.4856], ["Fe", "2i", 0.2431, 0.8067, 0.088], ["Fe", "2i", 0.4673, 0.3899, 0.7113], ["V", "2i", 0.0059, 0.4972, 0.7576], ["V", "2i", 0.2004, 0.1014, 0.8419], ["V", "2i", 0.4772, 0.2004, 0.3718], ["O", "2i", 0.0499, 0.3546, 0.3468], ["O", "2i", 0.0557, 0.2006, 0.9269], ["O", "2i", 0.0551, 0.0294, 0.6472], ["O", "2i", 0.1503, 0.3732, 0.6765], ["O", "2i", 0.1602, 0.5958, 0.9296], ["O", "2i", 0.2365, 0.6325, 0.2352], ["O", "2i", 0.2541, 0.9373, 0.9242], ["O", "2i", 0.2669, 0.7976, 0.5393], ["O", "2i", 0.3519, 0.0149, 0.2482], ["O", "2i", 0.3565, 0.2317, 0.5177], ["O", "2i", 0.4516, 0.2378, 0.8587], ["O", "2i", 0.4734, 0.3717, 0.2805]], "relaxed_in": "r²SCAN+U (U = 2.5 eV on Fe and 1 eV on V)", "starting_structure": "a measured one from the Crystallography Open Database"}, "measured": ["The measured magnetic order of its Fe atoms is antiferromagnetic, in a helical pattern, at 2 K, by neutron diffraction, on a single crystal (Daoud-Aladine et al., arXiv:0812.4429, 2008).", "The measured Néel temperature of its Fe atoms is 22 K, by heat capacity and magnetic susceptibility, on a polycrystal (Daoud-Aladine et al., arXiv:0812.4429, 2008).", "A real order can be non-collinear, or repeat over a longer distance than any of the few arrangements that are calculated."], "ground_state": {"method": "r²SCAN+U", "program": "dft", "energy_above_hull_meV_per_atom": 0, "magnetic_order": "antiferromagnetic"}, "notes_on_the_results": {"notes": ["Some of its fitted couplings may be false, so none of these values can be relied on.", "They are fitted to E = −Σ J e·e over pairs of unit vectors, so a positive J favours parallel spins. There are 16 couplings, out to 5.3 Å, which take in those of longer bonds. Of the couplings, 4 are too small to tell from none, and taken as none. The fit misses the energies by 0.33 meV per spin, where those energies span 12 meV per spin. So large a misfit could hide weak couplings that matter, so the results are rough.", "All of one atom's couplings add up to: Fe1 +10.5, Fe2 +1.99, Fe3 +17.1 meV. In such a sum each counts as positive where it favours this order. In the model, parallel spins lie 12 meV per spin above this order, with the structure held.", "Cooled in UppASD, the model ends in another collinear order, 2.0 meV per spin below this order. That gain is 28.5% of the cooled state's energy. In that state the Fe1–Fe2 pairs at 5.15 Å that are parallel in this order have a mean cosine of −1.00, and the Fe2–Fe3 pairs at 5.31 Å that are parallel in this order have a mean cosine of −1.00.", "In a classical Monte Carlo (UppASD) the cooled state orders at 31 K, against 58 K in mean field. Since that state isn't the collinear order that was calculated, neither of its temperatures is given as a value.", "The fit has strong couplings of opposite signs at about 5.2 Å. They may stand in for a longer bond that it lacks, in which case its ordering temperature and magnons may be far off."]}, "run_times": {"this_property": ["r²SCAN+U single point, 25 runs (spin-polarised): from 19 s (36 atoms, 24 k-points) to 41 s (72 atoms, 12 k-points) on 16 vCPUs (AMD EPYC), summing to 13 min.", "UppASD, classical Heisenberg Monte Carlo temperature scan with the model's ground state (6 spins and 21 couplings per cell, supercells of some thousands of spins): 24 s on 16 vCPUs (AMD EPYC).", "Together these used 3.6 vCPU-hours."]}}